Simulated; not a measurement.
{"formula": "K2(HCO3)F·H2O", "space_group": "P2_1/m", "property": "Raman spectrum", "method": {"name": "harmonic modes at Γ, from force constants, Born charges and Raman tensors by perturbation theory in r²SCAN, with Placzek's formula for a powder's areas at 532 nm and 300 K, off resonance", "program": "The DFT code, with our own scripts for the modes, their symmetries and their areas", "known_error": "In our tests on 40 insulators, half of 110 measured Raman lines were met within 1.4%, and nine in ten within 7%; the line of largest area was the one that is measured strongest in 8 of 10 crystals (whose spectra we took from memory), and no efficiency was set against a measured one."}, "notes": ["Strongest means of largest area. Widths aren't calculated, and a narrow line may stand taller.", "Only a few kinds of bond are examined in naming a mode's motion, so it may also stretch others.", "The remaining notes are on the crystal's structure and ground state.", "The gap in r²SCAN is typically 20 to 30% too narrow, by our tests."], "caution": "Some of these results are doubtful; see the notes after them.", "structure": {"cell": {"a": 5.431, "b": 7.152, "c": 7.443, "beta": 105.36}, "sites": [["K", "4f", 0.2048, 0.0033, 0.2657], ["H", "2e", 0.2881, 0.25, 0.8562], ["H", "2e", 0.291, 0.25, 0.6465], ["H", "2e", 0.6881, 0.25, 0.3901], ["C", "2e", 0.6902, 0.25, 0.1292], ["O", "2e", 0.1764, 0.25, 0.7279], ["O", "2e", 0.4503, 0.25, 0.0876], ["O", "2e", 0.8166, 0.25, 0.3141], ["O", "2e", 0.8313, 0.25, 0.0203], ["F", "2e", 0.5022, 0.25, 0.5103]], "relaxed_in": "r²SCAN", "starting_structure": "a measured one from the Crystallography Open Database"}, "values": {"lines_allowed_by_symmetry": 33, "strongest_line_cm-1": 3298, "strongest_line_percent_of_area": 18, "strongest_line_efficiency_1e-9_per_cm_per_sr": 27, "total_efficiency_1e-9_per_cm_per_sr": 150, "lines": [{"frequency_cm-1": 66, "symmetry": "Ag", "area_percent_of_strongest": 7, "kinetic_energy_and_motion": "O 54%, K 33%"}, {"frequency_cm-1": 66, "symmetry": "Bg", "area_percent_of_strongest": 10, "kinetic_energy_and_motion": "O 58%, K 37%"}, {"frequency_cm-1": 85, "symmetry": "Ag", "area_percent_of_strongest": "<1", "kinetic_energy_and_motion": "O 57%, K 19%"}, {"frequency_cm-1": 86, "symmetry": "Bg", "area_percent_of_strongest": 15, "kinetic_energy_and_motion": "K 62%, O 25%"}, {"frequency_cm-1": 106, "symmetry": "Bg", "area_percent_of_strongest": 5, "kinetic_energy_and_motion": "K 84%"}, {"frequency_cm-1": 117, "symmetry": "Bg", "area_percent_of_strongest": 83, "kinetic_energy_and_motion": "O 78%, K 18%; turns HCO₃ groups"}, {"frequency_cm-1": 120, "symmetry": "Ag", "area_percent_of_strongest": "<1", "kinetic_energy_and_motion": "O 49%, F 26%, K 16%"}, {"frequency_cm-1": 136, "symmetry": "Ag", "area_percent_of_strongest": "<1", "kinetic_energy_and_motion": "K 89%"}, {"frequency_cm-1": 142, "symmetry": "Bg", "area_percent_of_strongest": 8, "kinetic_energy_and_motion": "O 58%, K 27%"}, {"frequency_cm-1": 145, "symmetry": "Ag", "area_percent_of_strongest": 4, "kinetic_energy_and_motion": "K 37%, O 32%, F 28%"}, {"frequency_cm-1": 154, "symmetry": "Ag", "area_percent_of_strongest": 6, "kinetic_energy_and_motion": "K 72%, O 23%"}, {"frequency_cm-1": 160, "symmetry": "Bg", "area_percent_of_strongest": 13, "kinetic_energy_and_motion": "O 58%, K 40%"}, {"frequency_cm-1": 163, "symmetry": "Bg", "area_percent_of_strongest": 38, "kinetic_energy_and_motion": "O 64%, K 22%; turns HCO₃ groups"}, {"frequency_cm-1": 192, "symmetry": "Bg", "area_percent_of_strongest": 4, "kinetic_energy_and_motion": "F 68%, O 22%"}, {"frequency_cm-1": 205, "symmetry": "Ag", "area_percent_of_strongest": "<1", "kinetic_energy_and_motion": "F 58%, O 23%, K 17%"}, {"frequency_cm-1": 231, "symmetry": "Ag", "area_percent_of_strongest": 1, "kinetic_energy_and_motion": "O 77%; shifts H₂O groups"}, {"frequency_cm-1": 267, "symmetry": "Ag", "area_percent_of_strongest": 4, "kinetic_energy_and_motion": "O 82%"}, {"frequency_cm-1": 300, "symmetry": "Ag", "area_percent_of_strongest": 3, "kinetic_energy_and_motion": "F 63%, O 30%"}, {"frequency_cm-1": 656, "symmetry": "Ag", "area_percent_of_strongest": 8, "kinetic_energy_and_motion": "O 83%; bends HCO₃ groups"}, {"frequency_cm-1": 660, "symmetry": "Ag", "area_percent_of_strongest": 8, "kinetic_energy_and_motion": "O 70%, H 26%; bends HCO₃ groups"}, {"frequency_cm-1": 721, "symmetry": "Ag", "area_percent_of_strongest": "<1", "kinetic_energy_and_motion": "H 73%, O 25%; turns H₂O groups"}, {"frequency_cm-1": 753, "symmetry": "Bg", "area_percent_of_strongest": 1, "kinetic_energy_and_motion": "H 96%; turns H₂O groups"}, {"frequency_cm-1": 814, "symmetry": "Bg", "area_percent_of_strongest": 2, "kinetic_energy_and_motion": "H 55%, C 37%; turns H₂O groups"}, {"frequency_cm-1": 855, "symmetry": "Bg", "area_percent_of_strongest": "<1", "kinetic_energy_and_motion": "H 44%, C 41%, O 15%"}, {"frequency_cm-1": 1009, "symmetry": "Ag", "area_percent_of_strongest": 42, "kinetic_energy_and_motion": "O 84%; stretches C–O"}, {"frequency_cm-1": 1051, "symmetry": "Bg", "area_percent_of_strongest": "<1", "kinetic_energy_and_motion": "H 96%; bends HCO₃ groups"}, {"frequency_cm-1": 1359, "symmetry": "Ag", "area_percent_of_strongest": 32, "kinetic_energy_and_motion": "C 57%, O 41%; stretches C–O symmetrically"}, {"frequency_cm-1": 1410, "symmetry": "Ag", "area_percent_of_strongest": "<1", "kinetic_energy_and_motion": "H 75%, O 16%; bends HCO₃ groups"}, {"frequency_cm-1": 1664, "symmetry": "Ag", "area_percent_of_strongest": 3, "kinetic_energy_and_motion": "C 63%, O 21%, H 17%; stretches C–O antisymmetrically"}, {"frequency_cm-1": 1690, "symmetry": "Ag", "area_percent_of_strongest": 1, "kinetic_energy_and_motion": "H 92%; bends H₂O groups"}, {"frequency_cm-1": 2911, "symmetry": "Ag", "area_percent_of_strongest": 73, "kinetic_energy_and_motion": "H 93%; stretches O–H"}, {"frequency_cm-1": 3298, "symmetry": "Ag", "area_percent_of_strongest": 100, "kinetic_energy_and_motion": "H 94%; stretches O–H"}, {"frequency_cm-1": 3505, "symmetry": "Ag", "area_percent_of_strongest": 88, "kinetic_energy_and_motion": "H 94%; stretches O–H"}], "optical_modes_by_where_symmetry_allows_them": {"Raman": "21Ag + 12Bg", "infrared": "11Au + 19Bu"}, "mean_electronic_permittivity": 2.07}, "ground_state": {"method": "r²SCAN", "program": "dft", "energy_above_hull_meV_per_atom": 0, "magnetic_order": "none"}, "notes_on_the_results": {"notes": ["The line at 3505 cm⁻¹ is 88% as strong as the strongest, so a small error could make them change places.", "In the vibration at 3298 cm⁻¹, with the largest move of an atom taken as 0.1 Å, the first-order changes of length include 0.00 to +0.11 Å for O–H (0.98 to 1.01 Å long, and changing most at 0.99).", "For the three strongest lines, the sites with at least 15% of the kinetic energy are: H1 (93%) in the Ag line at 3298 cm⁻¹; H2 (92%) in the Ag line at 3505 cm⁻¹; O2 (28%), O3 (28%), K (18%) and O4 (17%) in the Bg line at 117 cm⁻¹. An element's sites are numbered in the structure's order.", "A separate calculation of its harmonic spectrum, by frozen waves, found no imaginary mode at its own wavevectors."]}, "run_times": {"this_property": ["r²SCAN DFPT Γ-point phonons, permittivity and Born charges with their ground state (22 atoms, 36 k-points, further k-points of its own for the field's response): 44 s on 16 vCPUs (Intel Xeon).", "r²SCAN DFPT Raman tensors and χ⁽²⁾ with their ground state (22 atoms, 3×3×3 k-mesh, 36-point k-mesh for the density and further k-points of its own for the field's response): 59 s on 16 vCPUs (Intel Xeon).", "Together these used 27 vCPU-minutes."]}}